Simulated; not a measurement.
{"formula": "YMgRh4Ga2", "space_group": "P4/mmm", "property": "Bader charges", "method": {"name": "r²SCAN, with Bader's analysis of the density", "program": "our DFT code", "known_error": "In our tests on over 100 crystals, our DFT code's and VASP's mean charges of an element differed by 0.01 e in the median, and by about 0.3 e at most, in perchlorates, where our DFT code's match a calculation with all the electrons."}, "notes": ["Sites are numbered by element in the order of the structure's list, and are given only where an element's atoms differ by 0.05 e or more.", "A Bader charge is not an oxidation state: in a salt it's usually smaller, and in an alloy it also counts how the atoms share the space.", "Our own script averages the atoms' charges, and gives any maximum of the density on a bond between two like atoms of a non-metal or metalloid to those atoms.", "Electrons between the atoms, as in an electride, count as an atom's unless the density has a maximum there."], "structure": {"cell": {"a": 4.399, "c": 6.272}, "sites": [["Y", "1a", 0, 0, 0], ["Mg", "1d", 0.5, 0.5, 0.5], ["Rh", "4i", 0, 0.5, 0.2653], ["Ga", "1b", 0, 0, 0.5], ["Ga", "1c", 0.5, 0.5, 0]], "relaxed_in": "r²SCAN", "starting_structure": "a calculated one from the Open Quantum Materials Database"}, "values": {"mean_charges_e": {"Y": 1.61, "Mg": 1.6, "Rh": -0.97, "Ga": 0.33}, "charges_of_unlike_sites_e": {"Ga1": 0.41, "Ga2": 0.25}, "mean_basin_volumes_Å3": {"Y": 12.4, "Mg": 5.0, "Rh": 19.4, "Ga": 13.2}}, "ground_state": {"method": "r²SCAN", "program": "our DFT code", "energy_above_hull_meV_per_atom": 34, "magnetic_order": "none"}, "run_times": {"this_property": ["Our DFT code, r²SCAN single point with Bader charges (8 atoms, 720 k-points): 15 s on 4 vCPUs (AMD EPYC)."]}}